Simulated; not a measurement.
{"formula": "Mg2TeS", "space_group": "R3m", "property": "piezoelectric response", "method": {"name": "r²SCAN+rVV10, from the Berry phases and stresses of strained cells, the Born charges and the vibrations at Γ, at 0 K, with the response to a field in r²SCAN", "program": "dft", "known_error": "In our tests of r²SCAN on three crystals like wurtzite, d₃₃ was 2 to 20% from the measured one, and a soft crystal's coefficients, or those whose electrons' and atoms' parts largely cancel, can be much further off."}, "notes": ["The coefficients are the independent ones of one domain, in Voigt's notation, with x along a and y in the plane of a and b. e is for a held strain, and d for a free crystal. Both change sign in the inverted crystal.", "The values leave out spin–orbit coupling.", "The remaining notes are on the crystal's structure and ground state.", "The gap in r²SCAN+rVV10 is typically 20 to 30% too narrow, by our tests.", "With spin–orbit coupling a gap in r²SCAN+rVV10 is usually too narrow, so it needn't be nearer the real one than the gap without."], "caution": "The crystal's structure or ground state is in some doubt; see the notes after the results.", "values": {"largest_longitudinal_e_C_per_m2": 0.32, "largest_longitudinal_d_pC_per_N": 5.6, "largest_shear_d_pC_per_N": 8.6, "size_of_hydrostatic_d_pC_per_N": 1.1, "largest_longitudinal_g_mV_m_per_N": 86.8, "largest_thickness_coupling_k2_percent": 2.0, "largest_shear_thickness_coupling_k2_percent": 2.8, "largest_clamped_film_e31f_C_per_m2": 0.22, "largest_harvesting_figure_GPa": 0.79, "e_C_per_m2": {"e15": -0.11, "e22": -0.15, "e31": -0.07, "e33": 0.32}, "d_pC_per_N": {"d15": -5.8, "d22": -2.7, "d31": -2.2, "d33": 5.6}, "elastic_constants_GPa": {"C11": 73.8, "C12": 34.0, "C13": 30.4, "C33": 82.6, "C44": 13.1, "C14": -6.8}}, "structure": {"cell": {"a": 4.26, "c": 21.056}, "sites": [["Mg", "3a", 0, 0, 0], ["Mg", "3a", 0, 0, 0.4805], ["Te", "3a", 0, 0, 0.6124], ["S", "3a", 0, 0, 0.1159]], "relaxed_in": "r²SCAN+rVV10", "starting_structure": "a calculated one from the Materials Project"}, "ground_state": {"method": "r²SCAN+rVV10", "program": "dft", "energy_above_hull_meV_per_atom": 97, "magnetic_order": "none"}, "notes_on_the_results": {"notes": ["The longitudinal e is largest in size along c, at +0.32 C/m². Of that, −0.46 comes from the electrons with the atoms held, and +0.78 from the atoms' shifts, to which the vibration at 266 cm⁻¹ (83% Mg and 15% S, by kinetic energy) gives +0.49.", "A plate's most nearly longitudinal thickness vibration has a coupling k² of up to 2.0%, with the plate's normal along c. Along it, the static permittivity with the cell held is 7.0, and the stiffness against stretching is 83 GPa. A shear thickness vibration's k² is up to 2.8%, with the normal along (x, y, z) = (0.00, 0.59, 0.81). Its motion is along (x, y, z) = (0.00, 0.82, −0.57), with an e of 0.21 C/m² in size and a stiffness at zero field of 24.8 GPa. The static permittivity along that normal is 7.1.", "In a film that its substrate holds in the plane, the transverse coefficient e₃₁,f, which is the charge on its faces for a stretch in the plane, is up to 0.22 C/m² in size, with the film's normal along (x, y, z) = (0.00, 0.94, 0.33). With that normal, e₃₁,f is +0.22 C/m² for a stretch along (x, y, z) = (0.00, −0.33, 0.94), against +0.19 for one across that. Of the +0.22, −0.46 comes from the electrons with the atoms held, and +0.68 from the atoms' shifts, to which the vibration at 277 cm⁻¹ (57% Mg and 41% S, by kinetic energy) gives +0.36. The harvesting figure e₃₁,f²/ε is up to 0.79 GPa, with the normal along (x, y, z) = (0.00, 0.94, 0.33), where the film's relative permittivity is 7.2.", "In size, the largest longitudinal d is 5.6 pC/N, along c. The largest voltage coefficient g of a plate with electrodes on its faces, which is d over the free crystal's permittivity, both along its normal, is 86.8 mV m/N, along c. The largest shear coefficient of any cut is 8.6 pC/N in size, with the field along (x, y, z) = (0.00, 0.56, 0.83), and the shear in a plane that contains the field. The hydrostatic coefficient, which is the polarisation that an equal pressure on all sides gives, is 1.1 pC/N in size. For a field along the polar axis, in whichever sense gives the larger result, the least of the three principal strain coefficients is −2.2 pC/N.", "The remaining notes are on the crystal's structure and ground state.", "Another structure of this formula, one from Alexandria in space group I-42d, lies 42 meV per atom below the crystal."]}, "run_times": {"this_property": ["r²SCAN+rVV10 finite-difference Γ-point phonons with their ground state (4 atoms, 196 k-points): 13 s on 16 vCPUs (AMD EPYC).", "r²SCAN DFPT permittivity and Born charges with their ground state (4 atoms, 196 k-points, further k-points of its own for the field's response): 44 s on 4 vCPUs (AMD EPYC).", "r²SCAN+rVV10 single point with Berry-phase polarisation, 5 runs (4 atoms, 6×6×6 k-mesh): 7 to 23 s each on 4 vCPUs, summing to 91 s.", "Together these used 12 vCPU-minutes."]}}